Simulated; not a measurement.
{"step": "C2H4* + O* → CH2CH* + OH*", "face": "W(110)", "about": "Part of a network of reactions for the thermal atomic layer deposition of W on itself. The slab was cut from the crystal at rev-vdW-DF2's lattice (a = 3.172 Å), and is 6.7 Å thick, with its lowest 50% of atoms held. In rev-vdW-DF2's tests of this slab with Cl, CO and an adatom, a finer k-mesh than the energies' moved an energy of adsorption by up to 0.04 eV (2.1%), a wider cell (where the site was the same) by 0.010 eV (0.5%), and more held layers by 0.02 eV (0.8%), where the percentages are of those energies' mean size.", "method": "Plane-wave PAW DFT in our DFT code. rev-vdW-DF2 made the structures and vibrations, from starts that learned potentials proposed, and r²SCAN+rVV10, optB88-vdW and RPBE are single points on those structures. optB88-vdW is close kin to rev-vdW-DF2, so their agreement shows little, and RPBE has no dispersion, so it binds large fragments too weakly. A star marks what is adsorbed. Each fragment is alone in its cell on a clean face, where a film that grows is crowded and rough. Energies are electronic, with no zero-point energy unless they say so. The slab is W64, with its lowest 32 atoms held, in a cell of 1.14 nm² by 22.5 Å, with a dipole correction. Its k-mesh is 3×3 for structures and 3×3 for energies, which are extrapolated from a Gaussian smearing of 0.2 eV. Each energy had a search for lower electronic states. rev-vdW-DF2's also tested for a magnet, and the other methods have spin only where it found one. Wavenumbers are with the slab held still, so by the reduced mass the stretch of a bond to one of its atoms is too low, by up to about half where that atom is much the lighter. Reactants and products are each at their lowest found, and apart, from runs that aren't among those timed here. Atoms count as bonded within 1.22 times the sum of their covalent radii plus 0.1 Å, and hollows of different stacking aren't told apart.", "search": "The learned potential PET-MAD began 18 scans and 40 guesses with the bonds half made, and refined the lowest, which it also tried at 24 other places. Another learned potential climbed from 32 copies of the lowest tops. DFT tried 4 of the lowest paths, and a lower one may exist. Moves between sites and conformers are taken to be faster than the step. One calculator jumped between all these structures, which is the likely cause of any warning on its trajectory's energy.", "known_errors": ["Against 15 barriers of small molecules on Ru, Rh, Ir and NiAl, derived from measurements (three are those of functionals that match molecular beams, one of them RPBE), the mean absolute error was 0.41 eV (46% of the mean size) in rev-vdW-DF2, 0.50 (55%) in r²SCAN+rVV10, 0.35 (39%) in optB88-vdW and 0.16 (18%) in RPBE. On average rev-vdW-DF2 put the 7 from the gas 0.56 eV (77%) too low, the 5 splittings on the surface 0.29 eV (31%) too low and the 3 recombinations 0.28 eV (22%) too high. In rev-vdW-DF2, 29 differences between them of over 0.2 eV (0.87 on average) were 58% off, and 86% had the right sign. So rev-vdW-DF2 missed our pass mark (0.2 eV and 25%, with differences under 50% off and 85% right in sign). RPBE met it. Trends between faces are barely tested. No measured case had a halogen, a precursor or a large ligand, or was on Mo or a silicide.", "A random 162 steps were searched again on PET-MAD alone, about three times as hard and from another seed. In rev-vdW-DF2 its top was over 0.1 eV lower (about 14% of a typical barrier) in 24, and that much higher in 11. Only 10 of the lower ones were converged saddles that lead to the products, and those were at most 0.5 eV lower.", "As a test of the program alone, VASP made r²SCAN+rVV10 single points on the same structures for 1099 steps of smaller fragments without spin. Its barriers differed from our DFT code's by a mean 0.004 eV (0.6% of their mean size), and by at most 0.03."], "outcome": "The top is a saddle that was converged on DFT's forces, with a negative curvature along its mode. DFT relaxations from its two sides gave the structures before and after it. Those could stop at 0.05 eV/Å, so either may be a shelf and no true minimum.", "top_above_the_reactants_eV": {"rev-vdW-DF2": 1.44, "r²SCAN+rVV10": 1.56, "optB88-vdW": 1.49, "RPBE": 1.48, "range": "0.12 eV, 8% of their mean size (0.12 eV without RPBE)"}, "reaction_energy_eV": {"rev-vdW-DF2": 0.64, "r²SCAN+rVV10": 0.66, "optB88-vdW": 0.66, "RPBE": 0.68, "range": "0.04 eV, 6% of their mean size (0.02 eV without RPBE)", "signs": "agree"}, "rates": {"about": "By transition-state theory, at kT/h over the highest in free energy of the top and the two sides, with no tunnelling, diffusion or count of equivalent paths. Where two fragments meet, a constant is per site, and is to be multiplied by both coverages. The adsorbate's atoms vibrate harmonically on a rigid slab, with imaginary modes and those under 50 cm⁻¹ raised to that, which understates the entropy of what is loosely bound.", "°C": [200, 300, 400], "forward": {"rev-vdW-DF2_zero_point_change_to_the_top_eV": -0.14, "rev-vdW-DF2_prefactor_over_the_top_at_300_°C_per_s": "9.9e+12", "log10_rate_constant_per_s": {"rev-vdW-DF2": [-0.9, 1.6, 3.3], "r²SCAN+rVV10": [-2.2, 0.5, 2.4], "optB88-vdW": [-1.5, 1.1, 3.0], "RPBE": [-1.4, 1.1, 3.0], "range": [1.3, 1.1, 0.9], "range_without_RPBE": [1.3, 1.1, 0.9]}}, "backward": {"rev-vdW-DF2_zero_point_change_to_the_top_eV": -0.13, "rev-vdW-DF2_prefactor_over_the_top_at_300_°C_per_s": "6.2e+12", "log10_rate_constant_per_s": {"rev-vdW-DF2": [5.6, 6.9, 7.8], "r²SCAN+rVV10": [4.6, 6.0, 7.1], "optB88-vdW": [5.3, 6.7, 7.6], "RPBE": [5.5, 6.8, 7.7], "range": [1.0, 0.9, 0.7], "range_without_RPBE": [1.0, 0.9, 0.7]}}}, "in_rev-vdW-DF2": {"apart": {"C2H4*": "C to 3 W; H to 1 W (×2); C to 2 W", "O*": "O to 3 W", "CH2CH*": "C to 3 W; C to 2 W; H to 1 W", "OH*": "O to 3 W"}, "along_the_path": {"before": {"eV_against_the_top_on_the_structures_mesh": -1.22, "parting_C4–H6_Å": 1.14, "forming_H6–O7_Å": 2.31, "bonded": "C to 2 W; C to 3 W; H to 1 W; O to 3 W"}, "top": {"eV_against_the_top_on_the_structures_mesh": 0.0, "parting_C4–H6_Å": 1.66, "forming_H6–O7_Å": 1.28, "bonded": "C to 2 W; H to 1 W (×2); C to 3 W; O to 3 W"}, "after": {"eV_against_the_top_on_the_structures_mesh": -0.66, "parting_C4–H6_Å": 3.27, "forming_H6–O7_Å": 0.98, "bonded": "C to 2 W; H to 1 W; C to 3 W; O to 2 W"}}, "at_the_top": {"bonds_to_the_slab_Å": {"C1–W(s)": [2.21, 2.45], "H2–W(s)": [2.14], "C4–W(s)": [2.19, 2.38, 2.5], "H6–W(s)": [1.95], "O7–W(s)": [2.05, 2.2, 2.28]}, "own_bonds_Å": {"C1–H2": 1.14, "C1–H3": 1.1, "C1–C4": 1.51, "C4–H5": 1.11}, "bader_charge_e": -1.79, "bader_charges_e": {"C1": -0.41, "H2": -0.02, "H3": 0.05, "C4": -0.69, "H5": 0.05, "H6": 0.33, "O7": -1.1}, "work_function_eV": {"clean": 5.02, "with_it": 4.66}, "d_band_centre_of_the_bonded_atoms_when_clean_eV": 0.0, "largest_move_of_a_slab_atom_Å": 0.1, "wavenumbers_cm-1": "1493i 226 239 282 320 329 444 471 493 506 672 862 905 994 1020 1108 1354 1499 2523 2888 2947", "structure_Å": "C1 0.00 0.00 1.89; H2 -1.12 0.03 2.12; H3 0.46 0.59 2.70; C4 0.53 -1.39 1.63; H5 1.20 -1.80 2.42; H6 -0.47 -2.70 1.80; O7 -0.87 -3.85 1.38; W(s) -1.56 0.53 0.08; W(s) 1.18 0.47 0.09; W(s) -0.70 -2.07 -0.04; W(s) 2.13 -2.09 0.03; W(s) 0.37 -4.74 0.02; W(s) -2.44 -4.64 0.06"}}, "run_times": ["a search for a fragment's poses with the learned potential PET-MAD (70 atoms): 74 s on 16 vCPUs (AMD EPYC).", "a search for a step's saddles with the learned potential PET-MAD (71 atoms): 873 s on 16 vCPUs (AMD EPYC).", "rev-vdW-DF2 search for a saddle and its ends in our DFT code, with the learned potential PET-MAD choosing the steps, 2 runs (71 atoms): 1,335 to 1,894 s each on 16 vCPUs (Intel Xeon).", "rev-vdW-DF2 relaxation of a slab in our DFT code (64 atoms): 78 s on 16 vCPUs (Intel Xeon).", "rev-vdW-DF2 single point on a slab in our DFT code, with a search for lower electronic states, 3 runs (64 to 71 atoms): 35 to 337 s each on 16 vCPUs (AMD EPYC).", "r²SCAN+rVV10 single point on a slab in our DFT code, with a search for lower electronic states, 2 runs (64 to 71 atoms): 196 to 539 s each on 16 vCPUs (Intel Xeon).", "optB88-vdW single point on a slab in our DFT code, with a search for lower electronic states, 2 runs (64 to 71 atoms): 70 to 75 s each on 16 vCPUs (AMD EPYC, Intel Xeon).", "RPBE single point on a slab in our DFT code, with a search for lower electronic states, 2 runs (64 to 71 atoms): 36 to 40 s each on 16 vCPUs (AMD EPYC).", "searches for saddles and their ends with a learned potential, and not DFT (71 atoms): 8 s on one shared H100.", "rev-vdW-DF2 force constants of an adsorbate by finite differences in our DFT code, 2 runs (71 atoms): 593 to 766 s each on 16 vCPUs (AMD EPYC, Intel Xeon)."]}